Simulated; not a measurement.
{"formula": "FrEuSiS4", "space_group": "P2_12_12_1", "property": "Bader charges", "method": {"name": "r²SCAN+rVV10, with Bader's analysis of the density", "program": "our DFT code", "known_error": "In our tests on over 100 crystals, our DFT code's and VASP's mean charges of an element differed by 0.01 e in the median, and by about 0.3 e at most, in perchlorates, where our DFT code's match a calculation with all the electrons."}, "notes": ["A Bader charge is not an oxidation state: in a salt it's usually smaller, and in an alloy it also counts how the atoms share the space.", "Our own script averages the atoms' charges, and gives any maximum of the density on a bond between two like atoms of a non-metal or metalloid to those atoms.", "The values leave out spin–orbit coupling.", "The remaining notes are on the crystal's structure and ground state.", "Nearly all the compounds of Fr from which the hull is built are copies of like elements' compounds, so a missing competing phase is likelier than usual.", "r²SCAN puts Eu's filled 4f levels too high, which narrows the gap of a compound of divalent Eu or closes it, and its volume can be 5% too small. It also binds trivalent Eu too weakly, by about 0.6 eV for each Eu atom beyond its usual error, in our test against measurement.", "Beside the open 4f shell of trivalent Ce, Eu or Yb, the gap in r²SCAN+rVV10 usually opens at the 4f levels, and was 4 to 8 times too narrow in our tests on five oxides.", "r²SCAN+rVV10 can choose the wrong magnetic order, or give one to a crystal that really has none."], "caution": "The crystal's structure or ground state is in some doubt; see the notes after the results.", "structure": {"cell": {"a": 6.458, "b": 6.793, "c": 17.876}, "sites": [["Fr", "4a", 0.0022, 0.011, 0.4679], ["Eu", "4a", 0.2117, 0.0278, 0.7262], ["Si", "4a", 0.2158, 0.5208, 0.3343], ["S", "4a", 0.0438, 0.0177, 0.0946], ["S", "4a", 0.0668, 0.2506, 0.8552], ["S", "4a", 0.1134, 0.5716, 0.223], ["S", "4a", 0.1117, 0.7445, 0.8448]], "relaxed_in": "r²SCAN+rVV10", "starting_structure": "a guess, made by putting other elements into another crystal's structure, with its cell estimated from like compounds, by learned potentials and a fit to DFT's volumes"}, "values": {"mean_charges_e": {"Fr": 0.85, "Eu": 1.8, "Si": 2.7, "S": -1.34}, "mean_basin_volumes_Å3": {"Fr": 42.9, "Eu": 18.0, "Si": 5.4, "S": 32.3}}, "ground_state": {"method": "r²SCAN+rVV10", "program": "our DFT code", "energy_above_hull_meV_per_atom": 0, "magnetic_order": "ferromagnetic", "kind_of_order_is_decided_in_this_method": false}, "notes_on_the_results": {"notes": ["The remaining notes are on the crystal's structure and ground state.", "Its Eu has a moment of about 6 μB, which marks it as trivalent, or nearly so. The real trivalent ion has no moment in its ground state, since its orbital moment, which is left out here, cancels its spin. r²SCAN+rVV10 also puts its one empty majority-spin 4f level at or just above the Fermi level, which closes any real gap or makes it far too narrow.", "The magnetic order is undecided, since the lowest states are too close to rank with confidence."]}, "run_times": {"this_property": ["Our DFT code, r²SCAN+rVV10 single point with Bader charges (28 atoms, 64 k-points, spin-polarised): 4.3 min on 16 vCPUs (Intel Xeon)."]}}